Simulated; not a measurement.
{"formula": "TiSi2O6", "space_group": "C2/c", "property": "electronic permittivity and Born charges", "method": {"name": "HSE06 perturbation theory, with the ions held, on the structure from r²SCAN", "program": "dft", "known_error": "In our tests of HSE06 on 19 crystals without moments, the electronic permittivity was typically 2% from the measured one, and at worst 35% too low."}, "notes": ["The indices and the reflectance, at normal incidence, hold well below the gap and above the vibrations, and the polarisability is by Clausius and Mossotti's relation. A single permittivity is a mean over directions, and the single index and the reflectance follow from the mean electronic permittivity. The principal indices are listed lowest first, and the birefringence is their spread.", "Tensors have x along a and y in the plane of a and b, and a Born tensor is that of the atom at its site's listed position, with a row for each direction of the field. An element's sites are numbered in the structure's order.", "The structure's stability wasn't tested in HSE06.", "The remaining notes are on the crystal's structure and ground state.", "In a wide-gap oxide of Ti, V, Nb, Ta, Mo or W, the gap in r²SCAN is typically 0 to 15% below the measured edge of absorption, by our tests."], "structure": {"cell": {"a": 9.615, "b": 8.729, "c": 5.312, "beta": 109.93}, "sites": [["Ti", "4e", 0, 0.1083, 0.25], ["Si", "8f", 0.2017, 0.4164, 0.2499], ["O", "8f", 0.1166, 0.0697, 0.6332], ["O", "8f", 0.1397, 0.2422, 0.2226], ["O", "8f", 0.1419, 0.4931, 0.9574]], "relaxed_in": "r²SCAN", "starting_structure": "a calculated one from the Materials Project"}, "values": {"electronic_permittivity": 3.2, "refractive_index": 1.79, "principal_refractive_indices": [1.749, 1.794, 1.82], "birefringence": 0.07, "reflectance_below_the_gap": 0.08, "electronic_polarisability_Å3_per_formula_unit": 10.6, "electronic_permittivity_tensor": [[3.28, 0, 0.08], [0, 3.22, 0], [0.08, 0, 3.09]], "born_charges_e": [{"site": "Ti", "mean": 4.76, "tensor": [[5.15, 0, 0.07], [0, 4.72, 0], [-0.15, 0, 4.41]]}, {"site": "Si", "mean": 3.78, "tensor": [[3.81, 1.14, 0.14], [0.47, 3.87, 0.06], [0.3, 0.19, 3.67]]}, {"site": "O1", "mean": -2.16, "tensor": [[-2.35, -0.61, -0.46], [-0.58, -1.62, 0.58], [-0.34, 0.47, -2.5]]}, {"site": "O2", "mean": -2.17, "tensor": [[-2.48, -1.65, -0.04], [-1.49, -2.95, -0.03], [-0.09, -0.18, -1.07]]}, {"site": "O3", "mean": -1.84, "tensor": [[-1.56, -0.27, 0.32], [-0.28, -1.66, 0.81], [0.2, 0.7, -2.31]]}]}, "ground_state": {"method": "r²SCAN", "program": "dft", "energy_above_hull_meV_per_atom": 24, "magnetic_order": "none"}, "run_times": {"this_property": ["HSE06 single point (18 atoms, 12 k-points): 11 s on 16 vCPUs (AMD EPYC).", "HSE06 DFPT permittivity and Born charges with their ground state (18 atoms, 12 k-points): 2.0 min on 16 vCPUs (AMD EPYC).", "Together these used 35 vCPU-minutes."]}}